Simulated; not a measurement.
{"formula": "Mg4HgS5", "space_group": "R3m", "property": "spin–orbit splittings at the band edges", "method": {"name": "r²SCAN with spin–orbit coupling", "program": "dft", "known_error": "In our tests on 11 semiconductors with no atom heavier than tellurium, r²SCAN's split-off energies were typically 5% under the measured ones (in Carrier and Wei, arXiv:cond-mat/0403409), while its gaps are usually too narrow, and its spin splittings have had only one test against measurement (Sakano et al., arXiv:1205.3005)."}, "notes": ["The bands, and so the gap, were made self-consistent with spin–orbit coupling, with no atom moved.", "Coordinates of k are in the reciprocal axes of the conventional cell.", "The remaining notes are on the crystal's structure and ground state.", "The gap in r²SCAN is typically 20 to 30% too narrow, by our tests."], "values": {"r²SCAN_gap_without_the_coupling_eV": 1.72, "r²SCAN_gap_with_the_coupling_eV": 1.69, "valence_top_at": "near k = (0.01, 0.01, 1.49)", "conduction_bottom_at": "Γ", "valence_spin_splitting_meV": 12, "valence_spin_splitting_coefficient_α_eV_Å": 0.35, "conduction_spin_splitting_meV": 0, "conduction_spin_splitting_coefficient_α_eV_Å": 0.08}, "structure": {"cell": {"a": 4.044, "c": 49.429}, "sites": [["Mg", "3a", 0, 0, 0], ["Mg", "3a", 0, 0, 0.1969], ["Mg", "3a", 0, 0, 0.3988], ["Mg", "3a", 0, 0, 0.7978], ["Hg", "3a", 0, 0, 0.597], ["S", "3a", 0, 0, 0.1472], ["S", "3a", 0, 0, 0.3492], ["S", "3a", 0, 0, 0.5454], ["S", "3a", 0, 0, 0.7482], ["S", "3a", 0, 0, 0.9505]], "relaxed_in": "r²SCAN", "starting_structure": "a calculated one from the Alexandria database"}, "ground_state": {"method": "r²SCAN", "program": "dft", "energy_above_hull_meV_per_atom": 38, "magnetic_order": "none"}, "notes_on_the_results": {"notes": ["Without the coupling, neither edge is a threefold level that lies clear of the other bands, so no split-off energy is given.", "Spins at the valence edge: the band's two branches lie 12 meV apart. The edge lies 0.020 Å⁻¹ from the zone-boundary point k = (0, 0, 1.5), where time reversal makes them meet, and 4.2 meV higher than the band there. Near that point they part by 2αk, with a linear coefficient α of 0.35 eV Å across [0 0 1] and next to nothing along it. The two branches carry next to no spin.", "Spins at the conduction edge: the band's two branches lie within 1 meV of each other. Near Γ they part by 2αk, with a linear coefficient α of 0.08 eV Å across [0 0 1] and next to nothing along it. The spins circle round the point at right angles to k, in Rashba's pattern. Their component along any one axis makes up at most 50% of their squared length, with each direction of k weighted by its splitting squared."]}, "run_times": {"this_property": ["r²SCAN+SOC single point with band energies (10 atoms, 49 k-points, with a search for the band edges): 92 s on 16 vCPUs (AMD EPYC)."]}}